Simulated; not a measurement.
{"formula": "CoGa2Se4", "space_group": "P-3m1", "property": "optical response and colour of a metal", "method": {"name": "r²SCAN+rVV10", "program": "dft", "known_error": "In our tests on 21 metals, its reflectance near 633 nm missed the measured one by 4 percentage points in the median, but by 19 to 28 in copper, TiN and AuAl₂, and in an earlier test by 38 in VN."}, "notes": ["The spectrum is that of independent particles, without local fields or spin–orbit coupling. The free electrons' damping isn't calculated, but taken as 0.1 eV. The transitions between bands are smeared by 0.1 eV, and their lifetimes, which would smooth peaks and dips, are left out.", "A reflectance is a flat surface's at normal incidence, and the colour is that of its mirror reflection in daylight. They and ε are means over polarisations. The film is free-standing and has that mean ε, and the sunlight is AM1.5G. The sphere is far smaller than the wavelength, and a value for a range is a mean over photon energy. The dip is the lowest clear local minimum from 390 to 750 nm, and its place is only rough.", "These are the figures of the magnetic order that is given, and can change much with that order. The plasma energy and colour can be far off if the moments are false. Local fields would change ε most for light polarised perpendicular to its layers.", "The lowest plasmon is taken as the first energy at which ε₁ rises through zero with an ε₂ under 2, or under 5 if that zero is sharp. The strongest peak of energy loss can lie far higher. Over 8 eV ε₁ often grazes zero, so the plasmon can be many eV wide, and another zero could have counted. Its energy hasn't been tested against measurement.", "The remaining notes are on the crystal's structure and ground state.", "Without a U, r²SCAN+rVV10 can turn an insulating sulfide or selenide with moments into a metal, as r²SCAN did GaV₄S₈ in our tests, though most such metals had no gap in HSE06 either.", "r²SCAN+rVV10 can give a metal moments that are too large, or that the real one lacks, and can choose the wrong order."], "caution": "The crystal's structure or ground state is in some doubt; see the notes after the results.", "structure": {"cell": {"a": 3.76, "c": 12.634}, "sites": [["Co", "1a", 0, 0, 0], ["Ga", "2d", "1/3", "2/3", 0.2801], ["Se", "2d", "1/3", "2/3", 0.0931], ["Se", "2d", "1/3", "2/3", 0.6299]], "relaxed_in": "r²SCAN+rVV10", "starting_structure": "a calculated one, made by putting other elements into a structure from the Materials Project or the Crystallography Open Database and relaxing it with the learned potential PET-OMat"}, "values": {"unscreened_plasma_energy_of_free_electrons_eV": 1.48, "least_unscreened_plasma_energy_over_polarisations_eV": 0.44, "polarisation_of_plasmon_and_onset": "across c", "lowest_plasmon_eV": 18.14, "interband_onset_eV": null, "reflectance_percent": {"450 nm": 29, "550 nm": 30, "633 nm": 27, "650 nm": 26}, "permittivity_at_633_nm": {"ε1": 9.6, "ε2": 3.1}, "dip_in_reflectance": {"wavelength_nm": 660, "reflectance_percent": 25}, "interband_ε2": {"0.5 eV": 2.7, "0.75 eV": 0.97, "1 eV": 2.1, "1.25 eV": 1.6, "1.5 eV": 3.2, "2 eV": 3.4, "3 eV": 5.8, "5 eV": 11}, "colour_CIELAB": {"L*": 61, "a*": -3, "b*": 1, "C*": 3}, "sunlight_absorbed_by_an_opaque_piece_percent": 72, "daylight_through_a_10_nm_film_percent": 54, "width_of_hyperbolic_range_eV": 0.28, "absorption_of_a_small_sphere_in_water_um2_per_um3": {"400 to 700 nm": 7.2, "700 to 1350 nm": 2.8}, "mean_interband_ε2_from_800_to_2500_nm": 1.8}, "ground_state": {"method": "r²SCAN+rVV10", "program": "dft", "energy_above_hull_meV_per_atom": 31, "magnetic_order": "ferromagnetic", "kind_of_order_is_decided_in_this_method": false}, "notes_on_the_results": {"notes": ["The free electrons' plasma energy is 1.48 eV (1.8 across c and 0.4 along c). The plasmon is given for light polarised across c, where the crystal conducts best. That polarisation's ε₁ first rises through zero at 0.67 eV, but with an ε₂ of 2.4 that is too damped to count as a plasmon. With such a loss a zero counts only if its width is under a fifth of its energy, and this one's width is 0.14 eV, which depends on the assumed damping. The lowest zero that is sharp, or has little loss, is the plasmon at 18.14 eV. By axis, the lowest plasmons are: none under 8 eV (a zero at 0.67 eV is too damped) across c and 6.56 eV along c.", "Up to 8 eV, the mean ε₂ of the transitions between bands has local peaks of 5.0 at 1.7 eV and 12 at 5.4 eV. For light polarised across c, the ε₂ of the transitions between bands is already over 1 at 0.3 eV, the lowest energy that is looked at, so no onset is given. A clear window, in which it stays under 1 just above the plasmon, is looked for only where the plasmon lies under 5 eV.", "At 633 nm, by axis, ε is 7.3 + 2.2i across c and 14 + 5.1i along c. Depending on the polarisation, it reflects 22% across c and 36% along c, a contrast of 13 points by the unrounded values.", "Between 0.5 and 5 eV, a small sphere of it in water absorbs with its most prominent peak at 0.60 eV, where its cross-section for each volume is 12 μm² per μm³ and ε is −2.9 + 3.4i for the polarisation that absorbs most. By 5 eV that cross-section has risen further, to 25. The sphere's plasmon needs ε₁ near −3.5 and a small ε₂.", "From 0.3 eV, the lowest energy that is looked at, to 0.58 eV the crystal is hyperbolic: ε₁ is negative for one polarisation and positive for another, and in both larger in size than ε₂. The loss matters least at 0.44 eV, where ε is −14 + 9.2i across c and 10 + 1.1i along c. Its upper end is set by the negative ε₁, and just beyond it ε is −3.3 + 3.6i across c.", "The remaining notes are on the crystal's structure and ground state.", "The crystal lies 31 meV per atom above another structure of this formula, one built by analogy with a form of MnGa₂Se₄, in space group I-4.", "The magnetic order is undecided, since the lowest states are too close to rank with confidence.", "The Co ions lie on a symmetry axis and, by a rough count from the net moment, may have their d level partly filled, and no run started from a Jahn–Teller distortion that alternates from ion to ion. So r²SCAN+rVV10 could have missed a gap that needs such a distortion, or an order of the orbitals or charges."]}, "run_times": {"this_property": ["r²SCAN+rVV10 single point with independent-particle optics (7 atoms, 676 k-points, 105 bands, k·p interpolation between the k-points, spin-polarised): 35 s on 16 vCPUs (AMD EPYC)."]}}